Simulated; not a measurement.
{"subject": "Diffusion of one V adatom on Fe(110)", "series": ["Adatoms on Fe(110), in which the adatom changes", "V adatoms on metals' bcc (110) faces, in which the substrate's metal changes"], "substrate": "The cell has Fe₆₄ and one adatom, in 9.91 × 9.91 Å at 109°, and is 21.6 Å high. It was cut from the bcc crystal (a = 2.861 Å in RPBE), with close-packed rows along x, and its lowest 32 atoms are held. In RPBE the slab's moments of over 0.3 μB are all parallel. The clean slab was relaxed in each semilocal method, also from one random shake, which found nothing lower by over 0.02 eV. No other reconstruction was tried, whatever the real face does.", "method": {"RPBE": "Plane-wave PAW in the DFT code, with a cutoff of 420 eV (the middle of a smooth one), 3 × 3 k-points centred on Γ, Gaussian smearing of 0.15 eV extrapolated to zero, and a dipole correction. Spin is collinear, with a free moment. Each site and saddle is converged to 0.03 eV/Å on DFT's own forces, and each saddle's DFT curvature along its path is negative or nearly zero, unless a doubt says otherwise. Forces had an SCF tolerance of 1e-6 eV an atom, which is looser than the default. Each energy had the default, and the program's search for lower electronic states. In a magnetic slab that search keeps the order of the slab's moments.", "r²SCAN+rVV10": "Converged in the same way at its own lattice constant (-0.2%), with a cutoff of 510 eV. Its points began at RPBE's, and it had no search of its own for other sites or paths.", "search": "The learned potential PET-OMat-S v1.0.0, corrected to this case's 11 RPBE points, proposed the structures. From 6 unlike places it found 1 site and traced 2 paths between sites, and 2 exchanges with one surface atom, of which DFT followed the lowest if it came within about 0.6 eV of the hops. Every energy here is DFT's, but which sites a saddle joins, and the stability of each point in other directions, rest on that corrected potential. An exchange that DFT didn't follow can still end far below the adatom's lowest site.", "left_out": "The energies have no zero-point or thermal part, and no spin–orbit coupling. The cell is neutral, and the surface has no defects but those named."}, "known_errors": ["Against 87 measured barriers on flat faces, mostly of metals, r²SCAN+rVV10's median error is 26% (0.08 eV), more often too high than too low, which misses our mark of 20%. Between cases that share an adatom or a substrate and differ by over 0.1 eV, it has the right order in 169 of 186 pairs, with a mean error of 47% of the mean difference. The measurements have errors too, and those of different laboratories sometimes differ severalfold. On the 67 that all three have, the median errors are 25% in r²SCAN+rVV10, 26% in PBEsol and 19% in RPBE.", "Against 26 measured adsorption energies of metal atoms, nearly all on metals, r²SCAN+rVV10's median error is 26% (0.53 eV; always guessing the measured median gives 15%), and it binds too strongly in 21. That misses our mark of 10%.", "A harder search from other starts, begun on another potential, was made for 24 random cases of this sort. It changed none of 31 barriers by over 0.03 eV, and 2 more had a value in only one of the searches. Rearranged structures are only met by chance, and it met one over 0.1 eV below the usual search's lowest in 1 of those cases. In one its lowest site was 1.6 eV (20%) higher.", "In 15 random cases on flat metals, two more layers with a finer k-mesh and more vacuum changed barriers by a mean of 0.01 eV (2% of their mean size) and at most 0.03 eV, and adsorption energies by a mean of 0.04 eV (1% or less of their mean size) and at most 0.14 eV. In 1 case the larger cell gave no barrier. In one more the two cells' lowest sites were unlike structures, 2.8 eV apart.", "In 11 random cases on flat metals, a wider cell changed barriers by a mean of 0.01 eV (3% of their mean size) and at most 0.07 eV, and adsorption energies by a mean of 0.04 eV (1% of their mean size) and at most 0.11 eV. In one more the two cells' lowest sites were unlike structures, 1.1 eV apart."], "meanings": "An adsorption energy is from the clean slab and the free atom, and is negative where the atom binds. A barrier for hopping is the highest saddle on the lowest route that was found from the adatom's lowest site to a copy of it, less that site's energy. A structure counts as rearranged, and not as a site, if an atom of the slab has left its place, or if the adatom lies over 2 Å below where it would touch the slab from above (by covalent radii).", "energies_eV": {"barrier for hopping, in the easiest direction": {"RPBE": 0.182, "r²SCAN+rVV10": 0.206}, "adsorption energy": {"RPBE": -4.789, "r²SCAN+rVV10": -5.027}}, "rates_per_second": {"about": "At 25, 100, 250 and 400 °C, for crossing one copy of that saddle from the site that its barrier counts from, by transition-state theory with no tunnelling or recrossing. Every method takes RPBE's prefactors, which treat the adatom alone, on a held slab, as a quantum harmonic oscillator. The prefactors haven't been checked against measurements, and an error of 0.1 eV in a barrier changes a rate 49-fold at 25 °C and 5.6-fold at 400 °C.", "hopping, in the easiest direction": {"prefactor": "2.0e12, 2.0e12, 2.0e12, 2.0e12 (from vibrations of 1.7, 3.2 and 6.4 THz at the site, and 2.9 and 6.4 THz across the saddle)", "RPBE": "1.7e9, 6.9e9, 3.5e10, 8.6e10", "r²SCAN+rVV10": "6.6e8, 3.3e9, 2.1e10, 5.7e10"}}, "routes_in_RPBE": {"barrier for hopping, in the easiest direction": "Routes of this height span the whole plane. On the corrected potential one of them has 1 move, of 2.5 Å, and advances by (0.8, -2.3) Å."}, "sites_and_saddles_in_RPBE": {"lowest site": {"place": "a long bridge (the lattice's own site)", "nearest_neighbours_A": "2 Fe at 2.24, 2 Fe at 2.58", "height_over_the_clean_slab's_outermost_atom_A": 1.65, "most_displaced_atom_of_the_slab": "Fe, by 0.07 Å", "adatom's_Bader_charge_e": 0.53, "adatom's_Hirshfeld_moment_muB_along_the_top_layer's": -2.32, "change_in_the_work_function_eV": -0.59, "atoms_around_the_adatom_A": "V 0.00 0.00 0.00; Fe 0.84 1.18 -1.71; Fe -0.83 -1.19 -1.71; Fe -1.64 1.16 -1.61; Fe 1.65 -1.17 -1.61; Fe 0.00 0.00 -3.71; Fe -0.02 3.47 -1.61; Fe -3.28 -1.14 -1.61; Fe 3.29 1.14 -1.61; Fe 0.02 -3.48 -1.61"}, "saddle of the hop": {"energy_over_the_lowest_site_eV": 0.182, "place": "a short bridge", "nearest_neighbours_A": "2 Fe at 2.17", "height_over_the_clean_slab's_outermost_atom_A": 1.66, "most_displaced_atom_of_the_slab": "Fe, by 0.11 Å", "adatom's_Bader_charge_e": 0.53, "adatom's_Hirshfeld_moment_muB_along_the_top_layer's": -2.24, "change_in_the_work_function_eV": -0.57, "adatom's_rough_share_of_the_motion_along_the_path": 0.97, "atoms_around_the_adatom_A": "V 0.00 0.00 0.00; Fe -1.29 0.03 -1.75; Fe 1.29 -0.02 -1.75; Fe -0.39 -2.27 -1.61; Fe 0.40 2.27 -1.61; Fe 2.08 -2.33 -1.62; Fe -2.07 2.33 -1.62; Fe 0.41 -1.18 -3.71; Fe -0.40 1.18 -3.71; Fe -2.87 -2.30 -1.64; Fe 2.87 2.31 -1.64; Fe -3.72 0.03 -1.62; Fe 3.72 -0.03 -1.62"}}, "clean_surface": {"work_function_eV": {"RPBE": 4.62, "r²SCAN+rVV10": 4.99}, "top_layer's_d_band_centre_from_the_Fermi_level_eV": {"RPBE": {"Fe": -0.7}}, "largest_Hirshfeld_moment_of_an_atom_muB": {"RPBE": 2.73, "r²SCAN+rVV10": 2.88}}, "free_atom": {"moment_muB": {"RPBE": 5.0, "r²SCAN+rVV10": 5.0}, "note": "Each is that method's lowest state, while the real atom has 3 unpaired electrons (by ASE's table)."}, "run_times": ["r²SCAN+rVV10 relaxation of a bulk metal in the DFT code (1 atoms): 10 s on 8 vCPUs (AMD EPYC).", "r²SCAN+rVV10 relaxation of a clean slab (64 atoms): 313 s on 16 vCPUs (AMD EPYC).", "RPBE relaxation of a bulk metal in the DFT code (1 atoms): 7 s on 8 vCPUs (AMD EPYC).", "RPBE relaxation of a clean slab, 2 runs (64 atoms): 170 to 349 s each on 16 vCPUs (Intel Xeon).", "search for sites and paths on the learned potential PET-OMat-S v1.0.0 (65 atoms): 148 s on 8 vCPUs (AMD EPYC).", "RPBE single points that steer the search in the DFT code, 3 runs (65 atoms): 19 to 27 s each on one H100.", "search for sites and paths on the learned potential PET-OMat-S v1.0.0, corrected to the DFT points so far, 2 runs (65 atoms): 172 to 221 s each on 8 vCPUs (AMD EPYC, Intel Xeon).", "RPBE points that settle a minimum, and its search for lower states, in the DFT code (65 atoms): 34 s on one H100.", "RPBE points that settle a saddle, and its search for lower states, in the DFT code (65 atoms): 45 s on one H100.", "RPBE single point of a clean slab, with the search for lower states, in the DFT code (64 atoms): 142 s on 16 vCPUs (AMD EPYC).", "RPBE states of a free atom in the DFT code (1 atoms): 31 s on 8 vCPUs (AMD EPYC).", "RPBE single points for the adatom's vibrations in the DFT code, 2 runs (65 atoms): 31 s each on one H100.", "r²SCAN+rVV10 single point of a clean slab, with the search for lower states, in the DFT code (64 atoms): 958 s on 16 vCPUs (Intel Xeon).", "r²SCAN+rVV10 states of a free atom in the DFT code (1 atoms): 96 s on 8 vCPUs (AMD EPYC).", "r²SCAN+rVV10 points that settle a minimum, and its search for lower states, in the DFT code (65 atoms): 41 s on one H100.", "r²SCAN+rVV10 points that settle a saddle, and its search for lower states, in the DFT code (65 atoms): 61 s on one H100."]}